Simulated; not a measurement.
{"formula": "SrY2S4", "space_group": "Cmcm", "property": "point defect", "of": {"defect": "La on Sr's site"}, "method": {"name": "r²SCAN+rVV10 supercell at one k-point, searched from several starting structures in PBEsol, corrected for its size, and set against HSE06's band edges", "program": "VASP 6.6.1, with our DFT code for the band edges and the permittivity, and pydefect 0.10.1 for the correction"}, "notes": ["Charges from +1 to −1 were calculated, in a supercell of 70 atoms whose images lie 11.8 Å apart. There, at one mean-value k-point, away from Γ, VASP relaxed ten defect structures with PBEsol, and then, with r²SCAN+rVV10, the best at each charge that the defect held. A relaxation stops, often at its first step in the second functional, once it is predicted to gain under 4 meV more in the first or 8 meV in the second, and that gain is counted. One that runs out of steps may have up to 50 meV left. The size correction (after Kumagai and Oba) uses a static permittivity of 14 to 34 by axis.", "Only the nearest neighbours are listed, so longer bonds may be left out.", "The remaining notes are on the crystal's structure and ground state.", "The gap in r²SCAN+rVV10 is typically 20 to 30% too narrow, by our tests."], "caution": "Some of these results are doubtful; see the notes after them.", "structure": {"cell": {"a": 3.956, "b": 12.995, "c": 13.351}, "sites": [["Sr", "4c", 0, 0.1124, 0.25], ["Y", "8f", 0, 0.3657, 0.0692], ["S", "4a", 0, 0, 0], ["S", "4c", 0, 0.4491, 0.25], ["S", "8f", 0, 0.2701, 0.615]], "relaxed_in": "r²SCAN+rVV10", "starting_structure": "a calculated one from the Alexandria database"}, "values": {"host_band_gap_eV": 2.24, "stable_charges": [1, 0], "transition_levels": [{"charges": "+1/0", "above_valence_band_eV": 2.22, "below_conduction_band_eV": 0.02, "kind": "shallow donor"}], "formation_energy_with_fermi_level_at_valence_band_top_eV": {"+1": -2.47, "0": -0.25}, "formation_energy_with_fermi_level_in_mid_gap_eV": -1.35, "growth_for_these_energies": {"favours_the_defect": "most", "chemical_potentials_from_elements_at_0_K_eV": {"La": -2.14, "Sr": -2.06}, "in_equilibrium_with": ["solid SrS from the Materials Project", "solid Y₅S₆ from Alexandria", "solid La₁₀Y₉S₂₇ (structure by analogy)"]}}, "ground_state": {"method": "r²SCAN+rVV10", "program": "our DFT code", "energy_above_hull_meV_per_atom": 15, "magnetic_order": "none"}, "notes_on_the_results": {"notes": ["Its formation energy is below zero at every Fermi level, so either the crystal takes up this defect in bulk, or a competing phase that would limit it isn't listed.", "Aligned by the mean electrostatic potential, HSE06's valence-band top lies 0.38 eV below r²SCAN+rVV10's, and its conduction-band bottom 0.16 eV above r²SCAN+rVV10's, whose gap is 1.70 eV with the supercell's settings. Unless it is said below, a deep level stays put while those edges move, so its depth changes by that edge's shift.", "The level (+1/0) is shallow: no deeper state of its electron was found by a search that began in PBEsol, and a hydrogen-like model with a calculated band mass of 0.54 free-electron masses binds it by roughly 0.02 eV.", "At a charge of +1, it has 6 S at 2.83 to 3.04 Å, where Sr had 6 S at 2.90 to 3.08 Å.", "Where La has a partly filled d or f shell, its levels are less sure, since r²SCAN misplaces such a shell. At a charge of −1 the extra electrons spread widely from each of the search's usual starting structures that settled in PBEsol, whose conduction band lies too low. So four distorted starting structures were relaxed again at a k-point where that band lies 0.47 eV higher. None gave a settled structure with those electrons localised in the gap. A DX centre isn't ruled out.", "The remaining notes are on the crystal's structure and ground state.", "The crystal lies 15 meV per atom above another structure of this formula, one from the Materials Project in space group Pnma."], "on_the_method": {"known_error": "Twenty donors' levels were 0.15 eV from measured ones on average, but the seven deeper than 0.1 eV were 0.4 off and the worst 1.4; formation energies were 0.5 eV off for Schottky and Frenkel pairs, nearly all in halides, and a like calculation of neutral oxygen vacancies was 0.8 eV off."}}, "run_times": {"this_property": ["Our DFT code, r²SCAN single point, 2 runs (14 atoms): 8 s (24 k-points) and 19 s (180 k-points) on 4 vCPUs (AMD EPYC).", "Our DFT code, r²SCAN single point with band energies (14 atoms, 24 k-points, bands at 82 k-points): 12 s on 16 vCPUs (AMD EPYC).", "Our DFT code, r²SCAN single point with band energies, 3 runs (14 atoms): from 11 s (24 k-points, bands at 10 k-points) to 17 s (96 k-points, bands at 4 k-points) on 4 vCPUs (AMD EPYC), summing to 42 s.", "Our DFT code, HSE06 single point with band energies (14 atoms, 24 k-points, bands at 1 k-point): 65 s on 16 vCPUs (AMD EPYC).", "Our DFT code, r²SCAN DFPT Γ-point phonons, permittivity and Born charges with their ground state (14 atoms, 48 k-points, further k-points of its own for the field's response): 69 s on 16 vCPUs (AMD EPYC).", "Our DFT code, r²SCAN DFPT Γ-point phonons with their ground state (14 atoms, 192 k-points): 68 s on 16 vCPUs (AMD EPYC).", "pydefect, finite-size charge corrections, 9 runs: 2 to 4 s each on 4 vCPUs, summing to 21 s.", "Its runs, timed or not, include those on the perfect crystal, and any on an element, but not those behind its hull of competing phases."]}}